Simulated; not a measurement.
{"formula": "CaSc5Pt6", "space_group": "Cmmm", "property": "Bader charges", "method": {"name": "r²SCAN, with Bader's analysis of the density", "program": "our DFT code", "known_error": "In our tests on over 100 crystals, our DFT code's and VASP's mean charges of an element differed by 0.01 e in the median, and by about 0.3 e at most, in perchlorates, where our DFT code's match a calculation with all the electrons."}, "notes": ["Sites are numbered by element in the order of the structure's list, and are given only where an element's atoms differ by 0.05 e or more.", "A Bader charge is not an oxidation state: in a salt it's usually smaller, and in an alloy it also counts how the atoms share the space.", "Our own script averages the atoms' charges, and gives any maximum of the density on a bond between two like atoms of a non-metal or metalloid to those atoms.", "Electrons between the atoms, as in an electride, count as an atom's unless the density has a maximum there.", "The values leave out spin–orbit coupling."], "structure": {"cell": {"a": 4.66, "b": 14.103, "c": 6.635}, "sites": [["Ca", "2a", 0, 0, 0], ["Sc", "2d", 0, 0, 0.5], ["Sc", "4i", 0, 0.3346, 0], ["Sc", "4j", 0, 0.3343, 0.5], ["Pt", "4l", 0, 0.5, 0.2716], ["Pt", "8n", 0, 0.176, 0.2543]], "relaxed_in": "r²SCAN", "starting_structure": "a calculated one from the Alexandria database"}, "values": {"mean_charges_e": {"Ca": 1.34, "Sc": 1.68, "Pt": -1.62}, "charges_of_unlike_sites_e": {"Pt1": -1.66, "Pt2": -1.6}, "mean_basin_volumes_Å3": {"Ca": 11.8, "Sc": 10.2, "Pt": 25.9}}, "ground_state": {"method": "r²SCAN", "program": "our DFT code", "energy_above_hull_meV_per_atom": 27, "magnetic_order": "none"}, "run_times": {"this_property": ["Our DFT code, r²SCAN single point with Bader charges (12 atoms, 432 k-points): 13 s on 16 vCPUs (AMD EPYC)."]}}